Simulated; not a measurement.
{"material": "Im-3m Fe(110) on Pm-3m ThRh₃(110)", "family": "joints between two conductors", "design": {"substrate": "ThRh3", "film": "Fe", "fit": 1}, "method": "One abrupt interface between two stoichiometric slabs in vacuum, at 0 K, with the film strained to the substrate. Each crystal was relaxed beforehand in r²SCAN+rVV10 in VASP. The learned potential PET-MAD ranked its faces and endings, and with D3 chose the arrangement, and but for a ferromagnet set the film's thinning and inner displacements and each slab's far face, which DFT holds as they are. r²SCAN+rVV10 in our DFT code (PAW, 480 eV, dipole correction) relaxed up to 6 Å on each side of the interface, and the same atoms of each slab alone, for up to three pairs of endings. The values are those of the pair with the highest work of separation less what its two cuts cost in the potential.", "check_against_measurements": {"summary": "The works were compared with published values for 30 pairs. The 6 pairs of solid elements, whose values rest on estimated surface energies, were 0.27 J/m² off (root mean square), but the 24 of a metal on a carbide, nitride or boride, mostly measured as liquid drops and then raised by 28% (the median by which the solid metals' calculated surface energies exceed their liquids' measured surface tensions), were 1.3 J/m² too high on average, and their differences hardly beat predicting none (1.15 against 1.26 J/m²). The work functions of 41 faces, nearly all of elements, were 0.31 eV off, and 0.11 eV too low on average. Works between other compounds, and the distance, are unchecked. About a fifth of the library was added after this comparison: most of its magnets, ordered alloys and semimetals, every crystal of over 24 atoms, and those with Pr, Nd or a noble gas.", "properties": {"work of separation": {"bar": "missed, with an error in a change of 1.18 J/m², against a bar of 0.45 and 1.44 for predicting no change", "least_change_taken_as_resolved": "1.45 J/m²"}, "contact potential": {"bar": "missed, with an error in a change of 0.41 eV, against a bar of 0.30 and 0.82 for predicting no change", "least_change_taken_as_resolved": "0.45 eV"}}}, "known_limit": "Where a line on other endings gives only their values, their warnings weren't printed. Such an ending may have a field, charge in its bands, next to no gap or rearranged atoms, as about half of those in a test of junctions did.", "warnings": ["Nothing tests whether the two crystals would react, or whether this interface could be grown. Other faces, endings or oxygen contents can give very different values."], "substrate": {"formula": "ThRh3", "space_group": "Pm-3m", "lattice_lengths_A": [4.095, 4.095, 4.095], "face": "(110)", "cells_in_the_ending": 1, "outer_planes_before_relaxing": "Rh₂, ThRh at 1.4 Å, Rh₂ at 2.9 Å", "bare_work_function_eV": 4.29}, "film": {"formula": "Fe", "space_group": "Im-3m", "lattice_lengths_A": [2.855, 2.855, 2.855], "face": "(110)", "cells_in_the_ending": 1, "outer_planes_before_relaxing": "Fe, Fe at 2.0 Å", "bare_work_function_eV": 4.92}, "fit": "4 cells of Fe(110) on 1 of ThRh₃(110), with [1-10] along [001], in 23.7 Å² and 40 atoms; the film is strained by +1.4% and +1.4% in the plane and −1.6% along its normal", "values": {"work_of_separation_J_per_m2": 4.77, "shortest_distance_across_A": 2.44, "contact_potential_eV": 0.62}, "standard_errors": {}, "definitions": {"work_of_separation_J_per_m2": "The energy to part the interface into two relaxed slabs, with the film still strained.", "shortest_distance_across_A": "The shortest distance between an atom of the substrate and one of the film.", "contact_potential_eV": "The film's work function less the substrate's, on the bare faces that join."}, "search": ["the learned potential PET-MAD, with D3's dispersion, relaxed 30 placings of 3 pairs of endings, and has a work of separation of 5.78 J/m² for this one", "ThRh₃ ends, before relaxing and in one cell of its face, in Rh₂, ThRh at 1.4 Å, Rh₂ at 2.9 Å", "the potential has no spin, and was given Cr in place of Fe", "in the search, ferromagnetic Fe kept its bulk's structure throughout"], "other_endings": ["in the same DFT with ThRh₃ ending in Rh, ThRh at 1.4 Å, Rh₂ at 2.9 Å, which ranks 1.01 J/m² behind: contact potential +1.05 eV and work of separation 3.84 J/m²"], "bonding": "shortest distance across 2.44 Å (Fe–Rh, the film's atom first); contacts within 1.17 times their covalent radii and 0.7 Å of both atoms' shortest: Fe–Rh 33.7 per nm² at 2.44–2.73 Å, Fe–Th 4.2 per nm² at 3.43 Å", "structure": {"cell_A": [[4.095, 0.0, 0.0], [0.0, 5.791, 0.0], [0.0, 0.0, 35.84]], "symbols": "Th Rh Rh Rh Th Rh Rh Rh Th Rh Rh Rh Th Rh Rh Rh Fe Fe Fe Fe Fe Fe Fe Fe Fe Fe Fe Fe Fe Fe Fe Fe Fe Fe Fe Fe Fe Fe Fe Fe", "substrate_atoms": 16, "positions_from_the_learned_potential_A": [[0.0, 0.0, 7.04], [4.09, 2.89, 7.1], [2.05, 1.41, 8.36], [2.05, 4.37, 8.36], [4.09, 2.9, 9.85], [4.09, 5.79, 9.85], [2.05, 4.34, 11.31], [2.05, 1.45, 11.31], [0.0, 0.0, 12.75], [4.09, 2.9, 12.73], [2.05, 1.45, 14.19], [2.05, 4.33, 14.18], [0.0, 2.9, 15.59], [4.09, 0.0, 15.78], [2.04, 4.43, 16.94], [2.05, 1.37, 16.94], [2.05, 1.45, 28.8], [2.05, 0.0, 26.81], [2.05, 1.45, 24.82], [2.05, 0.0, 22.83], [2.05, 1.45, 20.85], [2.05, 0.0, 18.86], [4.09, 2.9, 28.8], [4.09, 1.45, 26.81], [4.09, 2.9, 24.82], [4.09, 1.45, 22.83], [4.09, 2.9, 20.85], [4.09, 1.45, 18.86], [2.05, 4.35, 28.8], [2.05, 2.9, 26.81], [2.05, 4.35, 24.82], [2.05, 2.9, 22.83], [2.05, 4.35, 20.85], [2.05, 2.9, 18.86], [4.09, 0.0, 28.8], [4.09, 4.35, 26.81], [4.09, 0.0, 24.82], [4.09, 4.35, 22.83], [4.09, 0.0, 20.85], [4.09, 4.35, 18.86]], "relaxed_positions_A": [[0.0, 0.0, 7.04], [4.09, 2.89, 7.1], [2.05, 1.41, 8.36], [2.05, 4.37, 8.36], [4.09, 2.9, 9.85], [4.09, 5.79, 9.85], [2.05, 4.34, 11.31], [2.05, 1.45, 11.31], [-0.0, -0.0, 12.77], [4.09, 2.89, 12.71], [2.05, 1.46, 14.18], [2.05, 4.33, 14.18], [-0.0, 2.9, 15.64], [4.09, 0.0, 15.74], [2.05, 4.43, 16.94], [2.05, 1.37, 16.94], [2.05, 1.45, 28.8], [2.05, 0.0, 26.81], [2.05, 1.45, 24.82], [2.05, 0.0, 22.84], [2.05, 1.46, 20.87], [2.04, 0.0, 18.96], [4.09, 2.9, 28.8], [4.09, 1.45, 26.81], [4.09, 2.9, 24.82], [4.09, 1.45, 22.83], [4.09, 2.9, 20.82], [4.09, 1.44, 18.74], [2.05, 4.35, 28.8], [2.05, 2.9, 26.81], [2.05, 4.35, 24.82], [2.04, 2.9, 22.84], [2.05, 4.34, 20.87], [2.04, 2.9, 18.87], [4.09, 0.0, 28.8], [4.09, 4.35, 26.81], [4.09, 0.0, 24.82], [4.09, 4.35, 22.83], [4.09, 0.0, 20.83], [4.09, 4.36, 18.74]], "largest_force_eV_per_A": 0.047}, "run_times": ["structure search with the learned potential PET-MAD and D3 (40 atoms): 101 s on 16 vCPUs (AMD EPYC).", "r²SCAN+rVV10 relaxation of a slab in our DFT code, 5 runs (16 to 40 atoms): 24 to 370 s each on 16 vCPUs (AMD EPYC, Intel Xeon).", "r²SCAN+rVV10 single point of a slab in our DFT code, 5 runs (16 to 40 atoms): 14 to 724 s each on 16 vCPUs (AMD EPYC, Intel Xeon)."]}